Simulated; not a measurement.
{"formula": "CuBr", "space_group": "F-43m", "property": "the optical frequencies, with the atoms that move in each", "method": {"name": "lattice dynamics at Γ, starting from the crystal as relaxed in LDA", "program": "our DFT code", "run_in": "LDA", "as_run": ["Our DFT code calculated the vibrations at Γ by perturbation theory in LDA, for the relaxed crystal."], "in_general": "The harmonic frequencies at the zone centre of the primitive cell are calculated in the ground state's own method and magnetic order, for a metal or an insulator. They leave out the longitudinal shift, anharmonicity and the rest of the zone, so they can't show that a crystal is stable. Against 15 or more crystals' measurements, r²SCAN's and HSE06's highest frequency was typically 2 or 3% off, more if soft. Our DFT code gives the force constants, or VASP the forces on displaced atoms, from which our own scripts take them. The scripts impose the crystal's symmetry and the acoustic sum rule, and find the modes."}, "notes": ["Our DFT code calculated the vibrations at Γ by perturbation theory in LDA, for the relaxed crystal."], "structure": {"cell": {"a": 5.503}, "sites": [["Cu", "4a", 0, 0, 0], ["Br", "4c", 0.25, 0.25, 0.25]], "relaxed_in": "LDA", "starting_structure": "a measured one from the Crystallography Open Database"}, "values": {"lowest_optical_vibration_at_Γ_in_cm⁻¹": 159, "highest_vibration_at_Γ_without_the_longitudinal_shift_in_cm⁻¹": 159}, "notes_on_the_results": {"notes": ["Optical vibrations at Γ in cm⁻¹: 159 (×3). Its kinetic energy is 56% Cu and 44% Br. In a polar crystal these are the transverse frequencies.", "Each element's frequency in cm⁻¹, if one of its atoms moved in every primitive cell, all in step, with the other atoms held, as a root mean square over sites and directions: Cu 119 and Br 106. That leaves out the forces between an atom and its own copies, the nearest 3.9 Å away, so an atom that moved alone could be far faster. The root mean square of all the frequencies at Γ, with the three acoustic ones as zero, is 112 cm⁻¹."]}, "run_times": {"this_calculation": ["Our DFT code, LDA DFPT Γ-point phonons with their ground state (2 atoms, 1,024 k-points): 31 s on 4 vCPUs (Intel Xeon)."]}}